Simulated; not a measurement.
{"formula": "Ti3NbPd2", "space_group": "P4/mmm", "property": "electric field gradients and quadrupole couplings", "method": {"name": "r²SCAN", "program": "our DFT code", "known_error": "In our tests on 74 crystals, 83 quadrupole couplings of various elements lay typically 10% from the measured ones, and within 25% four times in five, though small ones can be far off."}, "notes": ["The gradients are for atoms at rest. Vzz is the tensor's principal value of largest size. A coupling is the size of eQVzz/h, for the isotope's tabulated quadrupole moment Q (Stone, IAEA, INDC(NDS)-0833, 2021). A site's number counts its element's sites in the structure's order.", "The gradient at Pd is what is left of large parts that cancel. In our repeats of gradients over 0.3 × 10²¹ V/m² that passed our other checks, our DFT code's and VASP's sizes differed by over a quarter at 3 of 36 sites of Pd and 12 of 55 of Pt."], "caution": "Some of these results are doubtful; see the notes after them.", "values": {"sites": {"Ti1": {"Vzz_1e21_V_per_m2": 1.77, "asymmetry": 0.0, "isotope": "49Ti", "quadrupole_coupling_size_MHz": 10.6, "highest_NQR_line_MHz": 2.27}, "Ti2": {"Vzz_1e21_V_per_m2": 0.99, "asymmetry": 0.0, "isotope": "49Ti", "quadrupole_coupling_size_MHz": 5.92, "highest_NQR_line_MHz": 1.27}, "Nb": {"Vzz_1e21_V_per_m2": 9.49, "asymmetry": 0.0, "Vzz_axis": "along c", "isotope": "93Nb", "quadrupole_coupling_size_MHz": 73.4, "highest_NQR_line_MHz": 12.2}, "Pd": {"Vzz_1e21_V_per_m2": -6.63, "asymmetry": 0.0, "isotope": "105Pd", "quadrupole_coupling_size_MHz": 106, "highest_NQR_line_MHz": 31.7}}}, "structure": {"cell": {"a": 3.228, "c": 9.299}, "sites": [["Ti", "1a", 0, 0, 0], ["Ti", "2g", 0, 0, 0.3323], ["Nb", "1d", 0.5, 0.5, 0.5], ["Pd", "2h", 0.5, 0.5, 0.1565]], "relaxed_in": "r²SCAN", "starting_structure": "a calculated one from the Alexandria database"}, "ground_state": {"method": "r²SCAN", "program": "our DFT code", "energy_above_hull_meV_per_atom": 54, "magnetic_order": "none"}, "notes_on_the_results": {"notes": ["By Löwdin's projections, Nb's d orbitals hold 4.65 electrons, and dxy + dx²−y² − (dxz + dyz)/2 − dz² is +0.01, with z along the axis of Vzz. These counts move charge from anions to cations, so they compare only between sites with like neighbours, and to about 0.03 electron. A positive imbalance makes Vzz more positive, but uneven p orbitals, which aren't counted, often outweigh it.", "At Ti1, Ti2 and Pd, a coarser mesh of k-points may change the gradient by up to a quarter, or by 0.04 × 10²¹ V/m² where it is small."]}, "run_times": {"this_property": ["Our DFT code, r²SCAN single point with electric field gradients (6 atoms, 3,888 k-points): 14 s on 16 vCPUs (AMD EPYC).", "Our DFT code, r²SCAN single point with electric field gradients (6 atoms, 1,960 k-points): 16 s on 4 vCPUs (AMD EPYC).", "Our DFT code, r²SCAN single point (6 atoms, 968 k-points): 13 s on 4 vCPUs (AMD EPYC).", "Together these used 5.7 vCPU-minutes."]}}